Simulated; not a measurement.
{"formula": "SrPdGa", "space_group": "P-6m2", "property": "optical response and colour of a metal", "method": {"name": "r²SCAN", "program": "dft", "known_error": "In our tests on 21 metals, its reflectance near 633 nm missed the measured one by 4 percentage points in the median, but by 19 to 28 in copper, TiN and AuAl₂, and in an earlier test by 38 in VN."}, "notes": ["The spectrum is that of independent particles, without local fields or spin–orbit coupling. The free electrons' damping isn't calculated, but taken as 0.1 eV. The transitions between bands are smeared by 0.1 eV, and their lifetimes, which would smooth peaks and dips, are left out.", "The lowest plasmon is taken as the first energy at which ε₁ rises through zero with an ε₂ under 2, or under 5 if that zero is sharp. The strongest peak of energy loss can lie far higher. Over 8 eV ε₁ often grazes zero, so the plasmon can be many eV wide, and another zero could have counted. Its energy hasn't been tested against measurement."], "structure": {"cell": {"a": 4.345, "c": 4.515}, "sites": [["Sr", "1a", 0, 0, 0], ["Pd", "1d", "1/3", "2/3", 0.5], ["Ga", "1f", "2/3", "1/3", 0.5]], "relaxed_in": "r²SCAN", "starting_structure": "a calculated one from the Alexandria database"}, "values": {"unscreened_plasma_energy_of_free_electrons_eV": 5.64, "least_unscreened_plasma_energy_over_polarisations_eV": 4.31, "polarisation_of_plasmon_and_onset": "across c", "lowest_plasmon_eV": 10.88, "interband_onset_eV": null, "reflectance_percent": {"450 nm": 56, "550 nm": 64, "633 nm": 61, "650 nm": 60}, "permittivity_at_633_nm": {"ε1": -9.7, "ε2": 6.5}, "dip_in_reflectance": {"wavelength_nm": 410, "reflectance_percent": 36}, "interband_ε2": {"0.5 eV": 49, "0.75 eV": 15, "1 eV": 9.2, "1.25 eV": 18, "1.5 eV": 18, "2 eV": 5.8, "3 eV": 5.9, "5 eV": 2.2}, "plasmonic_quality_−ε1/ε2_at_633_nm": 1.5, "colour_CIELAB": {"L*": 83, "a*": -5, "b*": 8, "C*": 10}, "sunlight_absorbed_by_an_opaque_piece_percent": 33, "daylight_through_a_10_nm_film_percent": 46, "width_of_hyperbolic_range_eV": 0.04, "absorption_of_a_small_sphere_in_water_um2_per_um3": {"400 to 700 nm": 33, "700 to 1350 nm": 10}, "mean_interband_ε2_from_800_to_2500_nm": 17}, "ground_state": {"method": "r²SCAN", "program": "dft", "energy_above_hull_meV_per_atom": 39, "magnetic_order": "none"}, "notes_on_the_results": {"notes": ["A reflectance is a flat surface's at normal incidence, and the colour is that of its mirror reflection in daylight. They and ε are means over polarisations. The film is free-standing, and the sunlight is AM1.5G. The sphere is far smaller than the wavelength, and a value for a range is a mean over photon energy. The dip is the lowest clear local minimum from 390 to 750 nm, and its place is only rough.", "The crystal is so anisotropic that the film is calculated from the whole tensor of ε, and not from its mean. The film's value is the daylight that passes through flat grains which are much wider than the wavelength, averaged over all their orientations, for unpolarised light that falls face on. A single crystal 10 nm thick would pass 38 to 52%, depending on its orientation. A film whose grains are far smaller than its thickness would pass 47%, by Bruggeman's effective medium. We haven't tested either model of the grains against a measured film, and grains of a size between them can give a value outside both.", "The free electrons' plasma energy is 5.64 eV (6.2 across c and 4.3 along c). The plasmon is given for light polarised across c, where the crystal conducts best. That polarisation's ε₁ first rises through zero at 5.85 eV, but with an ε₂ of 2.5 that is too damped to count as a plasmon. With such a loss a zero counts only if its width is under a fifth of its energy, and this one's width is more than that energy. The lowest zero that is sharp, or has little loss, is the plasmon at 10.88 eV. By axis, the lowest plasmons are: none under 8 eV (a zero at 5.85 eV is too damped) across c and 1.71 eV along c.", "Up to 8 eV, the mean ε₂ of the transitions between bands has local peaks of 22 at 1.4 eV and 6.7 at 3.4 eV. For light polarised across c, the ε₂ of the transitions between bands is already over 1 at 0.3 eV, the lowest energy that is looked at, so no onset is given. A clear window, in which it stays under 1 just above the plasmon, is looked for only where the plasmon lies under 5 eV.", "At 633 nm, by axis, ε is −16 + 7.9i across c and 3.7 + 3.7i along c. Depending on the polarisation, it reflects 82% across c and 19% along c, a contrast of 63 points.", "Between 0.5 and 5 eV, a small sphere of it in water absorbs with its most prominent peak at 4.39 eV, where its cross-section for each volume is 135 μm² per μm³ and ε is −2.7 + 2.6i for the polarisation that absorbs most. The sphere's plasmon needs ε₁ near −3.5 and a small ε₂.", "From 1.72 eV to 3.28 eV, ε₁ is negative for one polarisation and positive for another, and that is the widest of several such stretches. But to count as hyperbolic it has to be larger in size than ε₂ in both, and no such range is 0.05 eV wide. Within that stretch it comes nearest at 1.92 eV, where ε is −17 + 8.4i across c and 3.3 + 3.3i along c.", "The remaining notes are on the crystal's structure and ground state.", "The crystal lies 39 meV per atom above another structure of this formula, one built by analogy with a form of LaNiGa, in space group P2_1/c."]}, "run_times": {"this_property": ["r²SCAN single point with independent-particle optics (3 atoms, 10×10×10 k-mesh, 54 bands, k·p interpolation between the k-points): 53 s on 4 vCPUs (Intel Xeon)."]}}